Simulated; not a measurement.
{"formula": "TiZn2", "space_group": "P6_3/mmc", "property": "surface energy and work function", "of": {"face": "(1 0 -1 0)", "termination": "Ti2Zn, with 2 Zn at 0.72 Å beneath it as cut"}, "method": {"name": "r²SCAN on a slab", "program": "dft", "known_error": "In our r²SCAN tests on four faces of Fe and Ni, work functions were 0.25 to 1.0 eV too low, and Fe's mean surface energy matched measurement; other magnets' are untested."}, "notes": ["Those differ slightly, which adds to the error of any difference between the runs, and can by itself fail a check.", "The slab was started in the crystal's magnetic order, and no other was tried at the face.", "The surface stress is rough: in our test on one face of a metal, it went from 0.8 to 1.9 N/m with the mesh and the thickness.", "The moments are sizes, for each element's outermost atoms, however deep those lie. Each is within a sphere whose radius is about 0.4 of its atom's shortest bond, so a change in that bond at the face changes the value by that alone.", "The cut breaks 39.3 Ti–Zn (2.92 to 2.95 Å), 9.8 Ti–Ti (3.09 Å) and 9.8 Zn–Zn (2.44 Å) bonds per nm², for the two new faces together.", "The slab is bare and stoichiometric. A learned potential (PET-OMat) chose its cut and starting positions, from which r²SCAN relaxed it. A reconstruction may have been missed, and no other thickness was tried.", "The remaining notes are on the crystal's structure and ground state.", "r²SCAN can give a metal moments that are too large, or that the real one lacks, and can choose the wrong order."], "structure": {"cell": {"a": 5.022, "c": 8.108}, "sites": [["Ti", "4f", "1/3", "2/3", 0.0654], ["Zn", "2a", 0, 0, 0], ["Zn", "6h", 0.8287, 0.6574, 0.25]], "relaxed_in": "r²SCAN", "starting_structure": "a measured one from the Crystallography Open Database", "slab": {"atoms": 36, "thickness_A": 13.0, "surface_cell": {"a": 5.02, "b": 8.11, "gamma": 90.0}}}, "values": {"surface_energy_J_per_m2": 1.72, "work_function_eV": 4.09, "tensile_surface_stress_averaged_over_directions_N_per_m": 1.3, "outer_atoms_move_out_from_slab_middle_A": {"Ti": -0.22, "Zn": 0.11}, "moment_within_spheres_of_topmost_atoms_μB": {"Ti": 1.1}, "their_moment_within_spheres_in_the_crystal_μB": {"Ti": 1.09}}, "ground_state": {"method": "r²SCAN", "program": "dft", "energy_above_hull_meV_per_atom": 0, "magnetic_order": "ferromagnetic"}, "notes_on_the_results": {"notes": ["Another cut of this face gives 1.79 J/m²."]}, "run_times": {"this_property": ["The learned potential PET-OMat, first guess at the structure, which DFT may not use (12 atoms): 10 s on 4 vCPUs (Intel Xeon).", "The learned potential PET-OMat, screening and relaxations of candidate slabs, 4 runs (at most 96 atoms): from 47 s (1 face) to 3.3 min (12 faces) on 16 vCPUs, summing to 6.4 min.", "r²SCAN relaxation in a fixed cell, 6 runs (spin-polarised, cell with vacuum): from 55 s (24 atoms, 64 k-points, 5 steps) to 7.0 min (72 atoms, 16 k-points, 4 steps) on 16 vCPUs (AMD EPYC), summing to 21 min.", "r²SCAN single point, 8 runs (spin-polarised): from 18 s (12 atoms, 968 k-points) to 6.1 min (72 atoms, 36 k-points, cell with vacuum) on 16 vCPUs (AMD EPYC), summing to 18 min.", "r²SCAN single point (72 atoms, 36 k-points, spin-polarised, cell with vacuum): 7.3 min on 32 vCPUs (AMD EPYC).", "r²SCAN single point (36 atoms, 66 k-points, spin-polarised, cell with vacuum): 13 min on 16 vCPUs (AMD EPYC).", "Together these used 19 vCPU-hours.", "These runs were for 6 cuts of its faces together."]}}